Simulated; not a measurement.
{"formula": "TaNTe", "space_group": "R-3m", "property": "relaxed structure and formation energy", "method": {"name": "r²SCAN+rVV10", "program": "dft", "known_error": "On layered crystals in our tests, it missed measured formation enthalpies by 0.08 eV per atom and volumes by 1.9% on average. Its competing phases and elements may have used any of our builds. Put on one zero, their energies agreed within 0.13 meV per atom in nine of ten, but about one magnetic run in fifty ended in another state."}, "notes": ["A learned potential took the relaxation's first steps, and DFT finished it. No distortion of lower symmetry was looked for, except any that an order of spins or orbitals brings, so the crystal may be unstable against one.", "The values with spin–orbit coupling rest on a further run, with no atom moved. All the others leave it out.", "The hull is built from a list of measured and predicted phases of these elements, in the same method. Most of those were relaxed by a learned potential and then loosely by DFT, which in a few left the potential's cell as it was.", "In our tests the cohesive energies of 22 transition metals missed by 0.4 eV per atom on average, and a compound carries its elements' errors in proportion.", "The states at the Fermi level are averaged over about 0.1 eV.", "The formation energy is relative to bcc Ta, N₂ molecules and trigonal Te."], "values": {"formation_energy_eV_per_atom": -0.905, "energy_above_hull_meV_per_atom": 49, "cohesive_energy_eV_per_atom": 6.12, "band_gap_eV": 0.0, "states_at_fermi_level_per_eV_per_atom": 0.27, "unenhanced_sommerfeld_coefficient_mJ_per_K2_per_mol_of_atoms": 0.63, "density_g_per_cm3": 9.54, "volume_Å3_per_atom": 18.71, "magnetic_order": "none", "formation_energy_with_spin_orbit_eV_per_atom": -0.899, "band_gap_with_spin_orbit_eV": 0.0, "states_at_fermi_level_with_spin_orbit_per_eV_per_atom": 0.27, "dimensions_of_bonding": 2, "is_polar": false, "nearest_neighbours_Å": {"Ta–N": 2.09, "Ta–Te": 2.89}, "neighbours": {"Ta": "4 N (3 at 2.09 and 1 at 2.14 Å) and 3 Te at 2.89 Å", "N": "4 Ta (3 at 2.09 and 1 at 2.14 Å)", "Te": "3 Ta at 2.89 Å"}, "shortest_distances_of_other_pairs_Å": {"Ta–Ta": 3.31}, "lowest_mixture_of_other_formulas": [{"formula": "TaN", "space_group": "P-62m", "share_of_atoms": 0.667, "formation_energy_eV_per_atom": -1.431, "structure_is_from": "the Materials Project"}, {"formula": "Te", "share_of_atoms": 0.333}], "energy_above_that_mixture_meV_per_atom": 49}, "structure": {"cell": {"a": 3.531, "c": 31.189}, "sites": [["Ta", "6c", 0, 0, 0.1249], ["N", "6c", 0, 0, 0.1935], ["Te", "6c", 0, 0, 0.3925]], "relaxed_in": "r²SCAN+rVV10", "before_relaxation": {"source": "a calculated one from the Alexandria database", "space_group": "R-3m", "cell": {"a": 3.555, "c": 33.744}, "sites": [["Ta", "6c", 0, 0, 0.1281], ["N", "6c", 0, 0, 0.1921], ["Te", "6c", 0, 0, 0.3997]]}}, "notes_on_the_results": {"notes": ["Through its 4 N and 3 Te, Ta shares edges with 9 Ta.", "The strongest bonds, judged by their lengths, form layers, and the shortest contact between those is Te–Te at 4.22 Å.", "Another structure of this formula, one from the Materials Project in space group P4/nmm, lies 125 meV per atom above the crystal.", "No lower state came from starting with parallel spins.", "It has no gap, as the valence and conduction bands overlap, by at least 0.69 eV.", "With spin–orbit coupling it has no gap, as the valence and conduction bands overlap by at least 0.78 eV. Without it there is none, as they overlap by at least 0.69 eV. The two overlaps come from different k-points, so a change in them needn't all be the coupling's."]}, "run_times": {"relaxation_and_ground_state": ["The learned potential PET-MAD, first guess at the structure, which DFT may not use (6 atoms): 10 s on 4 vCPUs (Intel Xeon).", "r²SCAN+rVV10 single point, 4 runs (6 atoms): from 7 s (432 k-points, light settings) to 12 s (432 k-points, spin-polarised, light settings) on 4 vCPUs (AMD EPYC), summing to 37 s.", "r²SCAN+rVV10 relaxation, 3 runs (6 atoms): from 7 s (432 k-points, 2 steps) to 12 s (784 k-points, 6 steps) on 16 vCPUs (AMD EPYC), summing to 28 s.", "r²SCAN+rVV10 single point with band energies, 2 runs (6 atoms, 432 k-points): 6 s (bands at 208 k-points) and 10 s (bands at 768 k-points) on 16 vCPUs (AMD EPYC).", "r²SCAN+rVV10 single point with band energies (6 atoms, 432 k-points, bands at 19 k-points): 10 s on 4 vCPUs (AMD EPYC).", "r²SCAN+rVV10 single point with density of states (6 atoms, 169 k-points, 1,352-point k-mesh for the density of states): 9 s on 4 vCPUs (AMD EPYC).", "r²SCAN+rVV10+SOC single point with density of states (6 atoms, 169 k-points, 1,352-point k-mesh for the density of states): 11 s on 16 vCPUs (AMD EPYC).", "r²SCAN+rVV10+SOC single point with band energies (6 atoms, 169 k-points, bands at 12 k-points): 6 s on 16 vCPUs (AMD EPYC).", "Together these used 21 vCPU-minutes."]}}